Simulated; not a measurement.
{"formula": "KSeH", "space_group": "P2_1/m", "property": "Bader charges", "method": {"name": "r²SCAN+rVV10, with Bader's analysis of the density", "program": "our DFT code", "known_error": "In our tests on over 100 crystals, our DFT code's and VASP's mean charges of an element differed by 0.01 e in the median, and by about 0.3 e at most, in perchlorates, where our DFT code's match a calculation with all the electrons."}, "notes": ["A Bader charge is not an oxidation state: in a salt it's usually smaller, and in an alloy it also counts how the atoms share the space.", "Our own script averages the atoms' charges, and gives any maximum of the density on a bond between two like atoms of a non-metal or metalloid to those atoms.", "The remaining notes are on the crystal's structure and ground state.", "The gap in r²SCAN+rVV10 is typically 20 to 30% too narrow, by our tests."], "values": {"mean_charges_e": {"K": 0.81, "H": -0.14, "Se": -0.67}, "mean_basin_volumes_Å3": {"K": 22.3, "H": 8.3, "Se": 44.0}}, "structure": {"cell": {"a": 4.403, "b": 5.125, "c": 6.754, "beta": 101.78}, "sites": [["K", "2e", 0.2497, 0.25, 0.2558], ["H", "2e", 0.5448, 0.25, 0.8931], ["Se", "2e", 0.2437, 0.25, 0.7502]], "relaxed_in": "r²SCAN+rVV10", "starting_structure": "a calculated one from the Alexandria database"}, "ground_state": {"method": "r²SCAN+rVV10", "program": "our DFT code", "energy_above_hull_meV_per_atom": 0, "magnetic_order": "none"}, "run_times": {"this_property": ["Our DFT code, r²SCAN+rVV10 single point with Bader charges (6 atoms, 270 k-points): 20 s on 4 vCPUs (Intel Xeon)."]}}